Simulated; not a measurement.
{"formula": "Nb2S9", "space_group": "P-1", "property": "surface energy and band edges", "of": {"face": "(0 1 -1)", "termination": "3 S, with S at 0.64 Å beneath it as cut"}, "method": {"name": "r²SCAN+rVV10 on a slab, with HSE06 for the band edges that are marked so", "program": "dft", "known_error": "In our tests on ten faces, ionisation energies were on average 0.4 eV off in HSE06 and 0.8 in r²SCAN, and up to 1.1 and 1.7 too low (MgO), and seven faces' affinities 0.3 and 0.4 eV off on average, and up to 0.9 and 1.2; the surface energy is untested."}, "notes": ["Layers, chains or molecules can stay where the learned potential left them, with forces under the limit, so the outer atoms' moves are unsure.", "The cut breaks no bond between nearest neighbours.", "The slab is bare and stoichiometric. A learned potential (PET-OMat) chose its cut and starting positions, from which r²SCAN+rVV10 relaxed it, with its middle held. A reconstruction may have been missed.", "The remaining notes are on the crystal's structure and ground state.", "The gap in r²SCAN+rVV10 is typically 20 to 30% too narrow, by our tests."], "values": {"surface_energy_J_per_m2": 0.14, "ionisation_energy_eV": 5.23, "electron_affinity_eV": 3.9, "ionisation_energy_hse06_eV": 5.56, "electron_affinity_hse06_eV": 3.52, "gap_at_face_eV": 1.33, "tensile_surface_stress_averaged_over_directions_N_per_m": 0.0, "outer_atoms_move_out_from_slab_middle_A": {"S": 0.02}}, "structure": {"cell": {"a": 7.793, "b": 8.143, "c": 7.886, "alpha": 98.66, "beta": 91.12, "gamma": 94.31}, "sites": [["Nb", "2i", 0.0921, 0.1371, 0.1006], ["Nb", "2i", 0.4133, 0.3958, 0.3591], ["S", "2i", 0.0087, 0.5847, 0.7934], ["S", "2i", 0.0323, 0.8592, 0.1928], ["S", "2i", 0.0916, 0.3104, 0.4102], ["S", "2i", 0.1781, 0.0031, 0.8114], ["S", "2i", 0.2301, 0.4304, 0.084], ["S", "2i", 0.3503, 0.6933, 0.4632], ["S", "2i", 0.3978, 0.0927, 0.2061], ["S", "2i", 0.4258, 0.3343, 0.6635], ["S", "2i", 0.4398, 0.7371, 0.8947]], "relaxed_in": "r²SCAN+rVV10", "starting_structure": "a guess, made by putting other elements into another crystal's structure, and relaxing or resizing it with learned potentials", "slab": {"atoms": 66, "thickness_A": 18.2, "surface_cell": {"a": 7.79, "b": 10.45, "gamma": 85.8}}}, "ground_state": {"method": "r²SCAN+rVV10", "program": "dft", "energy_above_hull_meV_per_atom": 26, "magnetic_order": "none"}, "run_times": {"this_property": ["The learned potential PET-OMat, first guess at the structure, which DFT may not use (22 atoms): 14 s on 4 vCPUs (AMD EPYC).", "The learned potential PET-OMat, screening and relaxations of candidate slabs, 4 runs: from 88 s (at most 128 atoms, 1 face) to 5.8 min (at most 128 atoms, 13 faces) on 16 vCPUs (Intel Xeon), summing to 12 min.", "r²SCAN+rVV10 relaxation in a fixed cell, 6 runs (cell with vacuum): from 29 s (44 atoms, 6 k-points, 7 steps) to 52 s (66 atoms, 4 k-points, 8 steps) on 16 vCPUs (AMD EPYC), summing to 3.9 min.", "r²SCAN+rVV10 single point, 12 runs: from 6 s (22 atoms, 30 k-points) to 29 s (66 atoms, 6 k-points, cell with vacuum) on 16 vCPUs (AMD EPYC), summing to 3.1 min.", "r²SCAN+rVV10 single point with band energies, 4 runs: from 10 s (22 atoms, 36 k-points, bands at 1 k-point) to 49 s (66 atoms, 6 k-points, bands at 17 k-points, cell with vacuum) on 16 vCPUs (AMD EPYC), summing to 2.3 min.", "r²SCAN+rVV10 single point with band energies (22 atoms, 16 k-points, bands at 1 k-point): 18 s on 4 vCPUs (AMD EPYC).", "HSE06 single point with band energies (22 atoms, 36 k-points, bands at 3 k-points): 42 s on 32 vCPUs (Intel Xeon).", "HSE06 single point, 3 runs (44 atoms, 4 k-points, cell with vacuum): 52 to 77 s each on 16 vCPUs (AMD EPYC), summing to 3.2 min.", "Together these used 7.1 vCPU-hours.", "These runs were for 3 cuts of its faces together."]}}